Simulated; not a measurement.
{"formula": "NaBrO3", "space_group": "P2_13", "property": "the electronic and static permittivities, Born charges and optical vibrations at Γ", "method": {"name": "the dielectric response, starting from the crystal as relaxed in revPBE+D3", "program": "our DFT code", "run_in": "revPBE+D3", "as_run": ["Our DFT code calculated the response to a field and the vibrations at Γ by perturbation theory in revPBE+D3, for the relaxed crystal."], "by_quantity": ["birefringence: revPBE+D3, of the electrons alone, at long wavelengths; in size", "refractive index: revPBE+D3, of the electrons alone, at long wavelengths"], "in_general": "Perturbation theory gives the electronic permittivity and, except in most magnets, the Born charges. Where it can't take the ground state's functional, another stands in. Harmonic vibrations give the ions' part. Against measurements, r²SCAN's electronic permittivity was typically 5% off (HSE06's 2%), at worst 31% high or 66% low, and the top frequency 3%. Across 120 crystals, r²SCAN's static permittivity was typically 4% off below 20, and 21% above. Our DFT code gives the electrons' response and force constants. A repeat uses VASP. Our own scripts take slopes where runs give only forces or Berry phases, impose symmetry and sum rules, find the modes, and apply Gonze and Lee's formulas."}, "notes": ["Our DFT code calculated the response to a field and the vibrations at Γ by perturbation theory in revPBE+D3, for the relaxed crystal."], "values": {"electronic_permittivity": 2.74, "static_permittivity": 6.1, "refractive_index": 1.654, "birefringence": 0, "lowest_optical_vibration_at_Γ_in_cm⁻¹": 65, "highest_vibration_at_Γ_without_the_longitudinal_shift_in_cm⁻¹": 788, "highest_vibration_at_Γ_with_the_longitudinal_shift_in_cm⁻¹": 807}, "structure": {"cell": {"a": 6.749}, "sites": [["Na", "4a", 0.0766, 0.0766, 0.0766], ["Br", "4a", 0.4052, 0.4052, 0.4052], ["O", "12b", 0.0054, 0.2147, 0.4]], "relaxed_in": "revPBE+D3", "starting_structure": "a measured one from the Crystallography Open Database"}, "notes_on_the_results": {"notes": ["Electronic permittivity ε∞, with the ions held: 2.74. Well below the gap and above the vibrations, the mean gives a refractive index of 1.654.", "Born charges in e, as means over directions: Na +1.18, Br +2.49 (principal values +1.89, +2.79 and +2.79), O −1.22 (principal values −2.06, −0.83 and −0.79).", "Static permittivity, with the ions free and the cell held: 6.10. Of the 3.36 that the ions add to the mean, 0.78 comes from the vibration at 153 cm⁻¹ (kinetic energy 52% Na and 42% O), 0.68 from that at 75 cm⁻¹ (49% Br, 32% O and 20% Na) and 0.53 from that at 138 cm⁻¹ (63% O and 34% Na). The polar vibrations' mean frequency, weighted by what each adds and taken over inverse squares, is 125 cm⁻¹.", "Optical vibrations at Γ, without the longitudinal shift, run from 65 to 788 cm⁻¹, and number 57. The lowest one's kinetic energy is 48% Br, 37% O and 15% Na, and the highest one's 86% O and 14% Br. With the field that a long polar wave brings, the highest frequency in any direction is 807 cm⁻¹, and that vibration's kinetic energy is 80% O and 20% Br."]}, "run_times": {"this_calculation": ["Our DFT code, revPBE+D3 DFPT Γ-point phonons, permittivity and Born charges with their ground state (20 atoms, 32 k-points, 32-point k-mesh for the field's response in a reduced basis): 59 s on 16 vCPUs (AMD EPYC)."]}}